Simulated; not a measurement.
{"formula": "ZrMnRu2", "space_group": "P4/mmm", "property": "Mössbauer parameters", "of": {"nucleus": "99Ru"}, "method": {"name": "r²SCAN", "program": "dft", "known_error": "In our tests its isomer shifts missed 11 measured ones by 0.06 mm/s on average, of a range of 1.9."}, "notes": ["The parameters are for atoms at rest. Velocities are for the γ ray of 89.4 keV. The coupling is eQVzz, for the excited level's tabulated quadrupole moment Q of +231 mb (Stone, IAEA, INDC(NDS)-0833, 2021).", "The hyperfine field rests on the calculated magnetic order, leaves out its orbital and dipolar parts, which can be as large, and isn't given as a value. In our tests on two oxides, with parallel spins, it was 0.9 and 2.9 times the measured one.", "The isomer shift is against Ru metal, from the density at the nucleus by a straight line that is fitted to the measured shifts of 11 sites. Four of those are complex ions, which we calculated in salts of our own choice. We haven't compared this nucleus's calculated couplings with measured ones.", "The gradients are those of the magnetic state, whose order, uneven filling of the orbitals or slight distortion can give a site a gradient or an asymmetry that the structure's symmetry forbids.", "The remaining notes are on the crystal's structure and ground state.", "r²SCAN can give a metal moments that are too large, or that the real one lacks, and can choose the wrong order."], "values": {"sites": {"Ru": {"isomer_shift_mm_per_s": -0.14, "quadrupole_coupling_mm_per_s": -0.38, "Vzz_1e21_V_per_m2": -4.89, "asymmetry": 0.28, "Vzz_axis": "at right angles to c", "contact_hyperfine_field_T": null}}}, "structure": {"cell": {"a": 4.392, "c": 3.204}, "sites": [["Zr", "1a", 0, 0, 0], ["Mn", "1c", 0.5, 0.5, 0], ["Ru", "2e", 0, 0.5, 0.5]], "relaxed_in": "r²SCAN", "starting_structure": "a calculated one from the Alexandria database"}, "ground_state": {"method": "r²SCAN", "program": "dft", "energy_above_hull_meV_per_atom": 14, "magnetic_order": "ferromagnetic"}, "notes_on_the_results": {"notes": ["At Ru the calculation gives a contact hyperfine field of −27.7 T, counted as positive along the crystal's net spin moment.", "By Löwdin's projections, Ru's d orbitals hold 7.49 electrons, and dxy + dx²−y² − (dxz + dyz)/2 − dz² is +0.02, with z along the axis of Vzz. These counts move charge from anions to cations, so they compare only between sites with like neighbours, and to about 0.03 electron. A positive imbalance makes Vzz more positive, but uneven p orbitals, which aren't counted, often outweigh it."]}, "run_times": {"this_property": ["r²SCAN single point with electric field gradients, 2 runs (4 atoms, spin-polarised): 40 s (6,084 k-points) and 66 s (15,552 k-points) on 16 vCPUs (Intel Xeon).", "r²SCAN single point (4 atoms, 3,328 k-points, spin-polarised): 1.9 min on 4 vCPUs (Intel Xeon).", "Together these used 36 vCPU-minutes."]}}